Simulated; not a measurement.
{"formula": "Au3SnP7", "space_group": "P2_1/m", "property": "point defect", "of": {"defect": "interstitial H"}, "method": {"name": "r²SCAN supercell at one k-point, searched from several starting structures in PBEsol, corrected for its size, and set against HSE06's band edges", "program": "VASP 6.6.1, with our DFT code for the band edges and the permittivity, and pydefect 0.10.1 for the correction", "known_error": "Hydrogen's levels were 0.07 eV from measured ones on average in eight semiconductors; formation energies were 0.5 eV off for Schottky and Frenkel pairs, nearly all in halides, and a like calculation of neutral oxygen vacancies was 0.8 eV off."}, "notes": ["Charges from +1 to −1 were calculated, in a supercell of 66 atoms whose images lie 10.4 Å apart. There, at one mean-value k-point, away from Γ, VASP relaxed 13 defect structures with PBEsol, and then, with r²SCAN, the best at each charge that the defect held. A relaxation stops, often at its first step in the second functional, once it is predicted to gain under 4 meV more in the first or 8 meV in the second, and that gain is counted. One that runs out of steps may have up to 50 meV left. The size correction (after Kumagai and Oba) uses a static permittivity of 16.7 to 19.2 by axis, from our DFT code's perturbation theory with r²SCAN. That functional gives this crystal a direct gap of only 0.41 eV, so the permittivity is a rough one, from a coarse k-mesh that avoids the points of high symmetry.", "H₂ is taken as no richer than at 1000 K and 1 bar, and all else is at 0 K."], "caution": "Some of these results are doubtful; see the notes after them.", "values": {"host_band_gap_eV": 0.47, "stable_charges": [1, 0, -1], "transition_levels": [{"charges": "+1/0", "above_valence_band_eV": 0.46, "below_conduction_band_eV": 0.01, "kind": "shallow donor"}, {"charges": "0/-1", "above_valence_band_eV": 0.47, "below_conduction_band_eV": 0.0}], "formation_energy_with_fermi_level_at_valence_band_top_eV": {"+1": 1.3, "0": 1.76, "-1": 2.23}, "formation_energy_with_fermi_level_in_mid_gap_eV": 1.54, "growth_for_these_energies": {"favours_the_defect": "most", "chemical_potentials_from_elements_at_0_K_eV": {"H": -0.71}, "in_equilibrium_with": ["H₂ gas at 1000 K and 1 bar"]}}, "structure": {"cell": {"a": 6.331, "b": 11.06, "c": 6.449, "beta": 108.72}, "sites": [["Au", "2e", 0.0715, 0.25, 0.3157], ["Au", "4f", 0.3146, 0.6, 0.6881], ["Sn", "2e", 0.69, 0.25, 0.9585], ["P", "2e", 0.2635, 0.25, 0.7146], ["P", "4f", 0.1653, 0.0788, 0.8337], ["P", "4f", 0.2004, 0.5882, 0.2908], ["P", "4f", 0.2812, 0.0917, 0.195]], "relaxed_in": "r²SCAN", "starting_structure": "a calculated one from the Materials Project"}, "ground_state": {"method": "r²SCAN", "program": "our DFT code", "energy_above_hull_meV_per_atom": 0, "magnetic_order": "none"}, "notes_on_the_results": {"notes": ["Aligned by the mean electrostatic potential, HSE06's valence-band top lies 0.25 eV below r²SCAN's, and its conduction-band bottom 0.09 eV above r²SCAN's, whose gap is 0.13 eV with the supercell's settings. These values leave out spin–orbit coupling, which widens the ground state's gap by 0.02 eV. Unless it is said below, a deep level stays put while those edges move, so its depth changes by that edge's shift.", "The level (+1/0) is shallow: no deeper state of its electron was found by a search that began in PBEsol, and a hydrogen-like model with a calculated band mass of 0.27 free-electron masses binds it by roughly 0.012 eV.", "At a charge of +1, it has 2 Au at 1.69 to 1.74 Å. At a charge of −1, it has 1 P at 1.43 Å.", "The level (0/−1) lies so near the conduction-band bottom that the charge −1 may not be stable. Only its likeliest places were calculated, so a lower one may have been missed. Only the nearest neighbours are listed, so longer bonds may be left out.", "The remaining notes are on the crystal's structure and ground state.", "In r²SCAN, a gap as narrow as this crystal's is often half the real one, or less."]}, "run_times": {"this_property": ["Our DFT code, r²SCAN single point (22 atoms, 24 k-points): 18 s on 4 vCPUs (AMD EPYC).", "Our DFT code, HSE06 single point with band energies, 3 runs (22 atoms, 40 k-points): from 3.0 min (bands at 4 k-points) to 4.3 min (bands at 10 k-points) on 32 vCPUs (AMD EPYC), summing to 12 min.", "Our DFT code, r²SCAN single point with band energies (22 atoms, 48 k-points, bands at 4 k-points): 10 s on 16 vCPUs (AMD EPYC).", "Our DFT code, r²SCAN DFPT permittivity and Born charges with their ground state (22 atoms, 18 k-points): 3.5 min on 16 vCPUs (AMD EPYC).", "Our DFT code, r²SCAN DFPT Γ-point phonons with their ground state (22 atoms, 18 k-points): 26 min on 16 vCPUs (AMD EPYC).", "pydefect, finite-size charge corrections, 13 runs: 2 to 3 s each on 4 vCPUs (AMD EPYC), summing to 27 s.", "Its runs, timed or not, include those on the perfect crystal, and any on an element, but not those behind its hull of competing phases."]}}